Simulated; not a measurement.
{"formula": "Sr8Al", "space_group": "I4/mmm", "property": "Bader charges", "method": {"name": "r²SCAN, with Bader's analysis of the density", "program": "our DFT code", "known_error": "In our tests on over 100 crystals, our DFT code's and VASP's mean charges of an element differed by 0.01 e in the median, and by about 0.3 e at most, in perchlorates, where our DFT code's match a calculation with all the electrons."}, "notes": ["Sites are numbered by element in the order of the structure's list, and are given only where an element's atoms differ by 0.05 e or more.", "A Bader charge is not an oxidation state: in a salt it's usually smaller, and in an alloy it also counts how the atoms share the space.", "Our own script averages the atoms' charges, and gives any maximum of the density on a bond between two like atoms of a non-metal or metalloid to those atoms.", "Electrons between the atoms, as in an electride, count as an atom's unless the density has a maximum there."], "caution": "The crystal's structure or ground state is in some doubt; see the notes after the results.", "structure": {"cell": {"a": 12.311, "c": 5.698}, "sites": [["Sr", "8h", 0.3475, 0.3475, 0], ["Sr", "8i", 0.32, 0, 0], ["Al", "2a", 0, 0, 0]], "relaxed_in": "r²SCAN", "starting_structure": "a calculated one from the Alexandria database"}, "values": {"mean_charges_e": {"Sr": 0.33, "Al": -2.67}, "charges_of_unlike_sites_e": {"Sr1": -0.1, "Sr2": 0.77}, "mean_basin_volumes_Å3": {"Sr": 44.5, "Al": 75.7}}, "ground_state": {"method": "r²SCAN", "program": "our DFT code", "energy_above_hull_meV_per_atom": 105, "magnetic_order": "none"}, "notes_on_the_results": {"notes": ["The remaining notes are on the crystal's structure and ground state.", "Started from a learned potential's guess instead, DFT relaxes the crystal into another form, with space group I4/mmm and 49.65 Å³ per atom, which is 25 meV per atom lower, and which the energy above the hull doesn't count."]}, "run_times": {"this_property": ["Our DFT code, r²SCAN single point with Bader charges (9 atoms, 192 k-points): 23 s on 4 vCPUs (Intel Xeon)."]}}